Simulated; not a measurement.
{"step": "Ti(Cp)* + H* → Ti* + CpH*", "abbreviations": {"CpH": "cyclopentadiene, C5H6", "Cp": "cyclopentadienyl, C5H5"}, "face": "C54-TiSi₂(131)", "about": "Part of a network of reactions for the thermal atomic layer deposition of TiSi2 on itself. The slab was cut from the crystal at rev-vdW-DF2's lattice (a = 4.805, b = 8.267, c = 8.541 Å), and is 7.5 Å thick, with its lowest 50% of atoms held and Si and Ti outermost. In rev-vdW-DF2 its surface energy is 10% above that of the lowest face that was tried, (111), at chemical potentials midway between those of the film's equilibria with its two neighbouring solids. In rev-vdW-DF2's tests of this slab with Cl, CO and an adatom, a finer k-mesh than the energies' moved an energy of adsorption by up to 0.01 eV (0.8%), a wider cell (where the site was the same) by 0.008 eV (0.5%), and more held layers by 0.01 eV (0.7%), where the percentages are of those energies' mean size. By rev-vdW-DF2's static energies this ending would take up more Si even at the film's Si-poor limit, so a lone fragment here binds to a face that would probably be partly covered. The film is taken to be this form of the crystal, though it may grow in another, or be amorphous.", "method": "Plane-wave PAW DFT in our DFT code. rev-vdW-DF2 made the structures and vibrations, from starts that learned potentials proposed, and r²SCAN+rVV10, optB88-vdW and RPBE are single points on those structures. optB88-vdW is close kin to rev-vdW-DF2, so their agreement shows little, and RPBE has no dispersion, so it binds large fragments too weakly. A star marks what is adsorbed. Each fragment is alone in its cell on a clean face, where a film that grows is crowded and rough. Energies are electronic, with no zero-point energy unless they say so. The slab is Ti24Si48, with its lowest 36 atoms held, in a cell of 1.11 nm² by 25 Å, with a dipole correction. Its k-mesh is 2×2 shifted for structures and 3×3 shifted for energies, which are extrapolated from a Gaussian smearing of 0.2 eV. Each energy had a search for lower electronic states. rev-vdW-DF2's also tested for a magnet, and the other methods have spin only where it found one. Wavenumbers are with the slab held still, so by the reduced mass the stretch of a bond to one of its atoms is too low, by up to about half where that atom is much the lighter. Reactants and products are each at their lowest found, and apart, from runs that aren't among those timed here. Atoms count as bonded within 1.22 times the sum of their covalent radii plus 0.1 Å, and hollows of different stacking aren't told apart.", "search": "The learned potential PET-MAD began 64 scans, and refined the lowest, which it also tried at 24 other places. Another learned potential climbed from 32 copies of the lowest tops. DFT tried 3 of the lowest paths, and a lower one may exist. Moves between sites and conformers are taken to be faster than the step. One calculator jumped between all these structures, which is the likely cause of any warning on its trajectory's energy.", "known_errors": ["Against 15 barriers of small molecules on Ru, Rh, Ir and NiAl, derived from measurements (three are those of functionals that match molecular beams, one of them RPBE), the mean absolute error was 0.41 eV (46% of the mean size) in rev-vdW-DF2, 0.50 (55%) in r²SCAN+rVV10, 0.35 (39%) in optB88-vdW and 0.16 (18%) in RPBE. On average rev-vdW-DF2 put the 7 from the gas 0.56 eV (77%) too low, the 5 splittings on the surface 0.29 eV (31%) too low and the 3 recombinations 0.28 eV (22%) too high. In rev-vdW-DF2, 29 differences between them of over 0.2 eV (0.87 on average) were 58% off, and 86% had the right sign. So rev-vdW-DF2 missed our pass mark (0.2 eV and 25%, with differences under 50% off and 85% right in sign). RPBE met it. Trends between faces are barely tested. No measured case had a halogen, a precursor or a large ligand, or was on Mo or a silicide.", "In all 26 whole reactions that were checked against tabulated enthalpies (of metal halides, carbonyls and RuO₄), all four methods put the way from the gaseous precursor to the film too far uphill, by a mean 1.6 to 1.9 eV a molecule (47% to 57% of the mean size). Their spread doesn't show this error, and how it's shared among the steps is unknown.", "A random 162 steps were searched again on PET-MAD alone, about three times as hard and from another seed. In rev-vdW-DF2 its top was over 0.1 eV lower (about 14% of a typical barrier) in 24, and that much higher in 11. Only 10 of the lower ones were converged saddles that lead to the products, and those were at most 0.5 eV lower.", "As a test of the program alone, VASP made r²SCAN+rVV10 single points on the same structures for 1099 steps of smaller fragments without spin. Its barriers differed from our DFT code's by a mean 0.004 eV (0.6% of their mean size), and by at most 0.03."], "outcome": "On the lowest proposed path DFT couldn't converge this step's saddle, so the barrier is only an estimate, which may be too high or too low. The top is no stationary point: DFT relaxed it with its reacting coordinates held where PET-MAD's path was highest, and with springs on any other bond within the adsorbate that was about to part. Its distances from the slab were held too, as a first relaxation slid away from that point or was otherwise unsound. ", "reaction_energy_eV": {"rev-vdW-DF2": 1.49, "r²SCAN+rVV10": 1.71, "optB88-vdW": 1.53, "RPBE": 1.71, "range": "0.22 eV, 14% of their mean size (0.22 eV without RPBE)", "signs": "agree"}, "in_rev-vdW-DF2": {"apart": {"Ti(Cp)*": "Ti to 3 Si and 2 Ti; C to 1 Ti", "H*": "H to 2 Ti", "Ti*": "Ti to 4 Si and 1 Ti", "CpH*": "C to 1 Ti (×3); C to 1 Si and 1 Ti"}, "at_the_top": {"bonds_to_the_slab_Å": {"Ti1–Si(s)": [2.35, 2.48, 2.48, 2.97], "Ti1–Ti(s)": [2.84], "C4–Ti(s)": [2.54], "C6–Ti(s)": [2.4], "H12–Ti(s)": [2.09]}, "own_bonds_Å": {"C2–C4": 1.49, "C4–C6": 1.51, "C6–C8": 1.39, "C2–C10": 1.37, "C8–C10": 1.44, "C4–H12": 1.14}, "bader_charge_e": 0.71, "bader_charges_e": {"Ti1": 0.93, "C2": -0.04, "C4": -0.08, "C6": -0.2, "C8": -0.05, "C10": -0.06}, "work_function_eV": {"clean": 4.38, "with_it": 3.6}, "d_band_centre_of_the_bonded_atoms_when_clean_eV": 1.09, "largest_move_of_a_slab_atom_Å": 0.43, "wavenumbers_cm-1": "60i 30 55 86 108 154 173 201 269 409 509 648 666 763 789 831 842 874 917 948 1015 1023 1057 1081 1192 1257 1349 1377 1439 1493 2442 2915 3045 3100 3128 3133"}}, "run_times": ["a search for a fragment's poses with the learned potential PET-MAD (83 atoms): 693 s on 16 vCPUs (AMD EPYC).", "a search for a step's saddles with the learned potential PET-MAD (84 atoms): 3,661 s on 16 vCPUs (AMD EPYC).", "rev-vdW-DF2 search for a saddle and its ends in our DFT code, with the learned potential PET-MAD choosing the steps (84 atoms): 4,507 s on 16 vCPUs (AMD EPYC).", "rev-vdW-DF2 relaxation of a slab in our DFT code (72 atoms): 31 s on 16 vCPUs (AMD EPYC).", "rev-vdW-DF2 single point on a slab in our DFT code, with a search for lower electronic states, 3 runs (72 to 84 atoms): 14 to 791 s each on 16 vCPUs (AMD EPYC, Intel Xeon).", "r²SCAN+rVV10 single point on a slab in our DFT code, with a search for lower electronic states, 2 runs (72 to 84 atoms): 104 to 247 s each on 16 vCPUs (AMD EPYC, Intel Xeon).", "optB88-vdW single point on a slab in our DFT code, with a search for lower electronic states, 2 runs (72 to 84 atoms): 31 to 79 s each on 16 vCPUs (AMD EPYC, Intel Xeon).", "RPBE single point on a slab in our DFT code, with a search for lower electronic states, 2 runs (72 to 84 atoms): 25 to 40 s each on 16 vCPUs (AMD EPYC, Intel Xeon).", "searches for saddles and their ends with a learned potential, and not DFT (84 atoms): 44 s on one shared H100.", "rev-vdW-DF2 relaxation of a held top in our DFT code, with the learned potential PET-MAD choosing the steps (84 atoms): 103 s on 16 vCPUs (Intel Xeon).", "rev-vdW-DF2 force constants of an adsorbate by finite differences in our DFT code, 2 runs (84 atoms): 487 to 860 s each on 16 vCPUs (AMD EPYC, Intel Xeon)."]}